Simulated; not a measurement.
{"property": "core-level binding energies and their shifts (XPS)", "molecule": "Ir(MeCp)(chd)", "molecule_name": "(1,3-cyclohexadiene)(methylcyclopentadienyl)iridium", "structure_from": "One conformer of a single free molecule, which r²SCAN+rVV10 in our DFT code relaxed from the learned potential OrbMol's. Some such vapours are largely dimers, and some of these compounds may never have been made.", "series": ["Core levels of compounds of Ir, as free molecules, changing the ligands"], "definition": "A binding energy is the energy that takes one electron out of that atom's core shell, with the other electrons relaxed and the nuclei held, as in the main line of an X-ray photoelectron spectrum (XPS). It counts from the vacuum level. A shift is this line less the other, so that a positive one is a higher binding energy. Its initial-state part is the change in the depth of the shell's Kohn–Sham level without a hole, and its final-state part is the rest, which is negative where the hole is better screened. Satellites, multiplets and vibrations are left out.", "method": "Plane-wave PAW DFT in VASP 6.6.1, in r²SCAN, HSE06, RPBE and PBEsol, all on that one structure, with a cutoff of 450 eV, real-space projectors, Gaussian smearing of 0.05 eV and a cube 18 Å wide, with the Coulomb kernel cut off. The PAW files are Ir, C and H. Each energy is the difference of two self-consistent total energies, with and without the hole (ΔSCF). The hole is spherical and has no spin, and the rest of the core is frozen. The runs have no spin. The electron leaves the molecule. With a hole the bands' fillings are held, with few or no empty bands, so VASP's warnings of too few bands and of their order are expected. The energy is minimised until a step gains under 3 meV, or for at most 40 steps (twice, if those still gain over 30), in PBEsol from the ground state's orbitals, and then in each other functional from the last one's. That aims at the state which grows out of the ground state, though where the hole pulls an empty level down, electrons can drift into it. Charges are Bader's, from critic2, and count the hole's own. They're only a rough guide to a shift, since a hole makes its atom's basin swell, and the border between two atoms of one element moves easily.", "scale": "The calculation gives only differences, so each functional is made to match one measured line of each element, which no shift depends on: Ir 4f7/2 at 60.8 eV from the Fermi level in iridium (as given by the X-Ray Data Booklet), with HSE06 made to match r²SCAN on Ir(acac)3 gas instead; C 1s at 290.84 eV in CH4 gas (as given by Wang and Chong, 2025). ", "known_errors": "Our lab check was on free molecules. r²SCAN missed 90 measured shifts between two gases or two atoms of one by 0.14 eV on average, or 7% of their mean size (HSE06 by 0.16 eV, RPBE by 0.21 eV and PBEsol by 0.17 eV), and by 0.8 at most, and had the right sign in 86 of the 86 of 0.2 eV or more. That met our own marks. It didn't cover all of this molecule's elements. A transition metal's own line in a compound is less sure: r²SCAN missed 6 measured shifts of Ti, Cr, Fe and Co between gases by 0.45 eV on average, or 18% (HSE06 by 0.30 eV). The scale of Ir is set in a metallic crystal, and carries over to other materials less well. On such scales r²SCAN's binding energies of gases were off from measurements by -0.1 to +0.1 eV for Sn, -1.2 to -0.3 eV for Ti, -1.1 to -0.3 eV for Cr, +0.3 to +0.4 eV for Fe and +0.2 to +0.9 eV for Co (at most 0.3%), and no other element was tested. A distance between such a line and another element's has that error too, and shifts between like compounds should be surer. On the molecules by which we chose the PAW files, r²SCAN's shifts differed on average from those of all-electron PySCF, whose whole core relaxes, by 0.05 eV for C (1%; 10 molecules; 0.03 eV in the final-state part alone). No all-electron calculation has tested the frozen core of Ir. A line also depends on its structure: bonds 0.02 Å shorter moved one molecule's Hf 4f by 0.22 eV.", "lines": [{"line": "Ir 4f7/2", "atom": "Ir1", "which_is": "Ir bonded to 9 C", "atoms_like_it_with_itself": 1, "bond_lengths_ang": {"C": "2.11 to 2.27"}, "binding_energy_eV": {"r²SCAN": 66.66, "HSE06": 66.33, "RPBE": 66.52, "PBEsol": 66.57}, "shifts": [{"from": "free Ir(acac)3's Ir bonded to 6 O", "eV": {"r²SCAN": -0.62, "HSE06": -0.94, "RPBE": -0.54, "PBEsol": -0.55}, "initial-state_part_in_r²SCAN_eV": -0.61, "final-state_part_in_r²SCAN_eV": -0.01}], "in_r²SCAN": {"bader_charge_without_and_with_the_hole_e": [0.5, 0.43]}}, {"line": "C 1s", "atom": "C2", "which_is": "C bonded to H, 2 C and Ir", "atoms_like_it_with_itself": 2, "bond_lengths_ang": {"H": [1.08], "C": [1.44, 1.44], "Ir": [2.18]}, "binding_energy_eV": {"r²SCAN": 289.94, "HSE06": 290.03, "RPBE": 289.87, "PBEsol": 290.05}, "shifts": [{"from": "free CH4's C bonded to 4 H", "eV": {"r²SCAN": -0.9, "HSE06": -0.81, "RPBE": -0.97, "PBEsol": -0.79}, "initial-state_part_in_r²SCAN_eV": 0.93, "final-state_part_in_r²SCAN_eV": -1.83}], "in_r²SCAN": {"bader_charge_without_and_with_the_hole_e": [-0.15, -1.19], "range_of_the_like_atoms'_initial-state_shifts_from_this_one_eV": [0.0, 0.08]}}, {"line": "C 1s", "atom": "C3", "which_is": "C bonded to 3 C and Ir", "atoms_like_it_with_itself": 1, "bond_lengths_ang": {"C": [1.43, 1.44, 1.49], "Ir": [2.21]}, "binding_energy_eV": {"r²SCAN": 290.4, "HSE06": 290.52, "RPBE": 290.31, "PBEsol": 290.54}, "shifts": [{"from": "free CH4's C bonded to 4 H", "eV": {"r²SCAN": -0.44, "HSE06": -0.33, "RPBE": -0.53, "PBEsol": -0.3}, "initial-state_part_in_r²SCAN_eV": 1.37, "final-state_part_in_r²SCAN_eV": -1.81}], "in_r²SCAN": {"bader_charge_without_and_with_the_hole_e": [-0.1, -1.18]}}, {"line": "C 1s", "atom": "C4", "which_is": "C bonded to 3 H and C", "atoms_like_it_with_itself": 1, "bond_lengths_ang": {"H": [1.09, 1.09, 1.09], "C": [1.49]}, "binding_energy_eV": {"r²SCAN": 290.61, "HSE06": 290.63, "RPBE": 290.54, "PBEsol": 290.6}, "shifts": [{"from": "free CH4's C bonded to 4 H", "eV": {"r²SCAN": -0.23, "HSE06": -0.21, "RPBE": -0.3, "PBEsol": -0.24}, "initial-state_part_in_r²SCAN_eV": 0.59, "final-state_part_in_r²SCAN_eV": -0.82}], "in_r²SCAN": {"bader_charge_without_and_with_the_hole_e": [0.03, -1.13]}}, {"line": "C 1s", "atom": "C5", "which_is": "C bonded to H, 2 C and Ir", "atoms_like_it_with_itself": 2, "bond_lengths_ang": {"H": [1.08], "C": [1.42, 1.43], "Ir": [2.27]}, "binding_energy_eV": {"r²SCAN": 290.07, "HSE06": 290.16, "RPBE": 289.98, "PBEsol": 290.17}, "shifts": [{"from": "free CH4's C bonded to 4 H", "eV": {"r²SCAN": -0.77, "HSE06": -0.68, "RPBE": -0.86, "PBEsol": -0.67}, "initial-state_part_in_r²SCAN_eV": 1.07, "final-state_part_in_r²SCAN_eV": -1.84}], "in_r²SCAN": {"bader_charge_without_and_with_the_hole_e": [-0.15, -1.24]}}, {"line": "C 1s", "atom": "C6", "which_is": "C bonded to 2 H and 2 C", "atoms_like_it_with_itself": 2, "bond_lengths_ang": {"H": [1.09, 1.1], "C": [1.52, 1.53]}, "binding_energy_eV": {"r²SCAN": 289.83, "HSE06": 289.86, "RPBE": 289.8, "PBEsol": 289.92}, "shifts": [{"from": "free CH4's C bonded to 4 H", "eV": {"r²SCAN": -1.01, "HSE06": -0.98, "RPBE": -1.04, "PBEsol": -0.92}, "initial-state_part_in_r²SCAN_eV": 0.17, "final-state_part_in_r²SCAN_eV": -1.18}], "in_r²SCAN": {"bader_charge_without_and_with_the_hole_e": [0.05, -1.09]}}, {"line": "C 1s", "atom": "C7", "which_is": "C bonded to H, 2 C and Ir", "atoms_like_it_with_itself": 2, "bond_lengths_ang": {"H": [1.09], "C": [1.44, 1.52], "Ir": [2.13]}, "binding_energy_eV": {"r²SCAN": 289.46, "HSE06": 289.5, "RPBE": 289.43, "PBEsol": 289.64}, "shifts": [{"from": "free CH4's C bonded to 4 H", "eV": {"r²SCAN": -1.38, "HSE06": -1.34, "RPBE": -1.41, "PBEsol": -1.2}, "initial-state_part_in_r²SCAN_eV": 0.51, "final-state_part_in_r²SCAN_eV": -1.89}], "in_r²SCAN": {"bader_charge_without_and_with_the_hole_e": [-0.08, -1.06]}}, {"line": "C 1s", "atom": "C8", "which_is": "C bonded to H, 2 C and Ir", "atoms_like_it_with_itself": 2, "bond_lengths_ang": {"H": [1.08], "C": [1.43, 1.44], "Ir": [2.11]}, "binding_energy_eV": {"r²SCAN": 289.94, "HSE06": 290.02, "RPBE": 289.87, "PBEsol": 290.06}, "shifts": [{"from": "free CH4's C bonded to 4 H", "eV": {"r²SCAN": -0.9, "HSE06": -0.82, "RPBE": -0.97, "PBEsol": -0.78}, "initial-state_part_in_r²SCAN_eV": 0.86, "final-state_part_in_r²SCAN_eV": -1.76}], "in_r²SCAN": {"bader_charge_without_and_with_the_hole_e": [-0.18, -1.2]}}], "agreement_of_the_functionals": {"shifts_whose_sign_they_agree_on": 8, "shifts_whose_sign_they_disagree_on": 0, "their_mean_span": "0.20 eV, or 26% of the shifts' mean size"}, "structure": {"about": "In Å. The atoms with lines are numbered.", "atoms": ["Ir1 0.00 0.00 0.00", "C2 1.39 1.46 0.84", "C3 1.55 1.45 -0.59", "C4 2.81 1.11 -1.32", "C5 -0.59 2.19 -0.13", "C6 0.03 -2.58 1.65", "C7 -0.90 -1.44 1.28", "C8 -1.55 -1.43 -0.01", "C 0.33 1.91 -1.18", "C 0.04 1.89 1.11", "H 2.14 1.22 1.57", "H 2.60 0.73 -2.32", "H 3.44 2.00 -1.43", "H 3.39 0.36 -0.78", "H 0.15 2.01 -2.23", "H -1.61 2.53 -0.26", "H -0.40 2.00 2.09", "C 1.00 -2.85 0.49", "C 0.71 -1.90 -0.65", "C -0.65 -1.69 -1.09", "H -0.56 -3.48 1.89", "H 0.58 -2.31 2.55", "H 2.03 -2.71 0.81", "H 0.92 -3.89 0.14", "H 1.46 -1.88 -1.44", "H -0.96 -1.61 -2.12", "H -2.59 -1.15 -0.17", "H -1.49 -1.05 2.11"]}, "run_times": ["the ground state of a molecule in VASP, in PBEsol and then RPBE and then r²SCAN and then HSE06 (28 atoms): 243 s on 16 vCPUs (Intel Xeon).", "a core hole of a molecule in VASP, in PBEsol and then RPBE and then r²SCAN and then HSE06, 8 runs (28 atoms): 276 to 360 s each on 16 vCPUs (AMD EPYC, Intel Xeon)."]}